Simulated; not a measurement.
{"formula": "LiBaBiS3", "space_group": "Pnma", "property": "refractive index and optical absorption", "method": {"name": "r²SCAN by independent particles, moved to HSE06's gap, without excitons, local fields, phonons or spin–orbit coupling", "program": "dft", "known_error": "In our tests on 54 crystals with direct gaps over 1.2 eV, it missed the refractive index measured below the gap by 3% on average, while Abbe numbers were about a quarter too high, and absorption near the edge was often only half the measured."}, "notes": ["If p, d or f levels of Bi form a band edge, spin–orbit coupling mixes them, which can shrink the spread between polarisations.", "The onsets share the error of HSE06's gap. In our tests on 56 compounds of Tl, Pb or Bi, HSE06 without spin–orbit coupling missed the measured gap by 0.5 eV on average, and was usually too wide.", "Coordinates of k are in the reciprocal axes of the conventional cell.", "The remaining notes are on the crystal's structure and ground state.", "Without spin–orbit coupling, the gap in r²SCAN of a compound of Pb, Bi or Po can be far wider than the real one, as it is in PbTe and Bi₂Te₃.", "With spin–orbit coupling a gap in r²SCAN is usually too narrow, so it needn't be nearer the real one than the gap without."], "caution": "Some of these results are doubtful; see the notes after them.", "structure": {"cell": {"a": 10.474, "b": 4.16, "c": 13.619}, "sites": [["Li", "4c", 0.2456, 0.25, 0.2208], ["Ba", "4c", 0.2557, 0.25, 0.4959], ["Bi", "4c", 0.0045, 0.25, 0.7483], ["S", "4c", 0.0584, 0.25, 0.1159], ["S", "4c", 0.2528, 0.25, 0.8196], ["S", "4c", 0.4318, 0.25, 0.1145]], "relaxed_in": "r²SCAN", "starting_structure": "a guess, made by putting other elements into another crystal's structure, and relaxing or resizing it with learned potentials"}, "values": {"refractive_index_at_long_wavelengths": 2.73, "electronic_permittivity": 7.46, "refractive_index_at_589_nm": 3.09, "refractive_index_at_589_nm_by_polarisation": {"along a": 3.35, "along b": 3.06, "along c": 2.85}, "birefringence_at_long_wavelengths": 0.207, "birefringence_at_589_nm": 0.508, "abbe_number": null, "onset_of_direct_absorption_at_1_per_μm_eV": 2.35, "onset_above_band_gap_eV": 0.22, "onset_of_direct_absorption_at_10_per_μm_eV": 2.58, "direct_absorption_at_589_nm_per_μm": 0, "efficiency_of_an_ideal_solar_cell_0.5_μm_thick_by_direct_absorption_percent": 13.7}, "ground_state": {"method": "r²SCAN", "program": "dft", "energy_above_hull_meV_per_atom": 0, "magnetic_order": "none"}, "notes_on_the_results": {"notes": ["Every transition is moved up by 0.29 eV, which makes the least direct gap 2.34 eV, as in HSE06. The band gap in HSE06 is 2.13 eV, and without phonons nothing is absorbed between the two.", "The transition across r²SCAN's least direct gap, at a point near k = (0, 0.3, 0), is allowed: its Kane energy 2|p|²/m is 2.47 eV, as a mean over polarisations (7.4 along a, 0.00 along b and 0.00 along c).", "Some polarisation reaches 1 per μm at 2.34 eV, and at 2.90 eV all of them do, a spread of 0.57 eV. By axis, it is first reached at 2.34 eV along a, 2.90 eV along b and 2.61 eV along c.", "Up to 9 eV, the mean ε₂, smoothed by 0.1 eV, has peaks of 3.4 at 2.7 eV, 13 at 3.9 eV, 14 at 4.6 eV and 5.3 at 6.7 eV.", "The mean index rises by 0.5332 from 656 to 486 nm, for an Abbe number of 3.9, which doesn't count, since the crystal absorbs at or near those wavelengths.", "Sunlight (AM1.5G) offers 11.9 mA/cm² above the band gap of 2.13 eV, of which a film 500 nm thick on a mirror, with no reflection at its front, absorbs 8.2 by direct transitions. With only the radiative loss of a perfect absorber with that gap, a film's efficiency would be 13.7%.", "Spin–orbit coupling, which is left out, narrows the least direct gap by 0.71 eV, and may move the onsets by as much. The absorption at 589 nm could then be much stronger. A solar cell's efficiency could be far from this one."]}, "run_times": {"this_property": ["HSE06 single point with band energies (24 atoms, 24 k-points, bands at 6 k-points): 59 s on 32 vCPUs (Intel Xeon).", "r²SCAN single point with independent-particle optics (24 atoms, 36 k-points, 18-point k-mesh for the optics, 220 bands, k·p interpolation between the k-points): 1.9 min on 4 vCPUs (AMD EPYC).", "r²SCAN single point with independent-particle optics (24 atoms, 36 k-points, 1 k-point for the optics, 62 empty bands): 98 s on 4 vCPUs (Intel Xeon).", "Together these used 45 vCPU-minutes."]}}